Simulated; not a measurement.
{"formula": "Cu2BeSnSe4", "space_group": "I-4", "property": "point defect", "of": {"defect": "Li on Be's site"}, "method": {"name": "HSE06 supercell at one k-point, with the atoms held where r²SCAN left them after a search in PBEsol, and corrected for its size", "program": "VASP 6.6.1, with our DFT code for the band gap and the permittivities, and pydefect 0.10.1 for the correction"}, "notes": ["Charges from +1 to −1 were calculated, in a supercell of 48 atoms whose images lie 10.4 Å apart. There, at one mean-value k-point, away from Γ, VASP relaxed eight defect structures with PBEsol, and then, with r²SCAN, the best at each charge that the defect held. A relaxation stops, often at its first step in the second functional, once it is predicted to gain under 4 meV more in the first or 8 meV in the second, and that gain is counted. One that runs out of steps may have up to 50 meV left. The size correction (after Kumagai and Oba) uses a static permittivity of 11.9 to 12.5 by axis, from our DFT code's perturbation theory with r²SCAN. That functional gives this crystal a direct gap of only 0.48 eV, so the permittivity is a rough one, from a coarse k-mesh that avoids the points of high symmetry.", "Only the nearest neighbours are listed, so longer bonds may be left out.", "The remaining notes are on the crystal's structure and ground state.", "r²SCAN puts Cu's and Ag's filled d levels too high, so such a compound's gap is typically 0.6 to 1.1 eV too narrow, and can close."], "caution": "Some of these results are doubtful; see the notes after them.", "structure": {"cell": {"a": 5.593, "c": 11.016}, "sites": [["Cu", "2a", 0, 0, 0], ["Cu", "2c", 0, 0.5, 0.25], ["Be", "2b", 0, 0, 0.5], ["Sn", "2d", 0, 0.5, 0.75], ["Se", "8g", 0.224, 0.2507, 0.3871]], "relaxed_in": "r²SCAN", "starting_structure": "a calculated one, made by putting other elements into a structure from the Materials Project or the Crystallography Open Database and relaxing it with the learned potential PET-OMat"}, "values": {"host_band_gap_eV": 1.2, "stable_charges": [0, -1], "transition_levels": [{"charges": "0/-1", "above_valence_band_eV": null, "below_conduction_band_eV": null}]}, "ground_state": {"method": "r²SCAN", "program": "our DFT code", "energy_above_hull_meV_per_atom": 18, "magnetic_order": "none"}, "notes_on_the_results": {"notes": ["VASP then ran HSE06 on two of the defect's structures and on the perfect cell, with the atoms held. Those are the states that were stable in r²SCAN or might become so, and the hybrid hasn't tested any other charge. The valence-band top is the perfect cell's highest level, moved by r²SCAN's step from its k-point to the true top, and the gap of 1.2 eV is HSE06's by our DFT code. These values leave out spin–orbit coupling, which narrows the ground state's gap by 0.03 eV.", "A carrier is widely spread in the hybrid. In so small a cell its exchange with itself and the size correction then make its level too deep, so that isn't settled. In our tests such acceptors came out 0.15 to 0.35 eV deeper than measured.", "As the Fermi level rises through the gap, the defect's charge goes from 0 to −1. (0/−1) isn't settled, and came out 0.22 eV above the valence-band top and 0.98 eV below the conduction-band bottom. No positive state was found to be stable in the gap.", "Counting from the valence-band top, the study from r²SCAN's energies, in the same gap, has (0/−1) at 0.09 eV.", "At a charge of −1, it has 4 Se at 2.44 Å, where Be had 4 Se at 2.25 Å. At a charge of 0, with one unpaired electron, it has 4 Se at 2.45 Å, where Be had 4 Se at 2.25 Å.", "At a charge of 0 a carrier has a wide orbital, which in so small a cell gains up to 0.13 eV too much by exchange with itself, so it may be bound that much less."], "on_the_method": {"known_error": "Only two deep acceptors' levels were checked, which were 0.06 and 0.13 eV deeper than measured."}}, "run_times": {"this_property": ["Our DFT code, r²SCAN single point (8 atoms, 4×4×4 k-mesh): 7 s on 4 vCPUs (AMD EPYC).", "Our DFT code, HSE06 single point with band energies (8 atoms, 5×5×5 k-mesh, bands at 1 k-point): 70 s on 16 vCPUs (AMD EPYC).", "Our DFT code, r²SCAN single point with band energies (8 atoms, 128 k-points, bands at 4 k-points): 10 s on 4 vCPUs (AMD EPYC).", "Our DFT code, r²SCAN DFPT permittivity and Born charges with their ground state (8 atoms, 4×4×4 k-mesh): 12 min on 4 vCPUs (AMD EPYC).", "Our DFT code, r²SCAN DFPT Γ-point phonons with their ground state (8 atoms, 4×4×4 k-mesh): 11 min on 16 vCPUs (AMD EPYC).", "pydefect, finite-size charge corrections, 8 runs: 2 to 3 s each on 4 vCPUs (AMD EPYC), summing to 18 s.", "Its runs, timed or not, include those on the perfect crystal, and the semilocal search for the defect's structures."]}}